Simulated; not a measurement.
{"formula": "LaNb3O9", "space_group": "C2", "property": "Bader charges", "method": {"name": "r²SCAN, with Bader's analysis of the density", "program": "our DFT code", "known_error": "In our tests on over 100 crystals, our DFT code's and VASP's mean charges of an element differed by 0.01 e in the median, and by about 0.3 e at most, in perchlorates, where our DFT code's match a calculation with all the electrons."}, "notes": ["Sites are numbered by element in the order of the structure's list, and are given only where an element's atoms differ by 0.05 e or more.", "A Bader charge is not an oxidation state: in a salt it's usually smaller, and in an alloy it also counts how the atoms share the space.", "Our own script averages the atoms' charges, and gives any maximum of the density on a bond between two like atoms of a non-metal or metalloid to those atoms.", "The remaining notes are on the crystal's structure and ground state.", "The gap in r²SCAN is typically 20 to 30% too narrow, by our tests."], "caution": "The crystal's structure or ground state is in some doubt; see the notes after the results.", "structure": {"cell": {"a": 16.776, "b": 5.578, "c": 9.688, "beta": 125.5}, "sites": [["La", "4c", 0.1691, 0, 0.3373], ["Nb", "4c", 0.0755, 0.501, 0.4109], ["Nb", "4c", 0.0844, 1.0042, 0.9174], ["Nb", "4c", 0.2479, 1.0007, 0.762], ["O", "2a", 0, 0.9838, 0], ["O", "2b", 0, 0.4761, 0.5], ["O", "4c", 0.0092, 0.2203, 0.2527], ["O", "4c", 0.009, 0.7403, 0.249], ["O", "4c", 0.164, 0.7403, 0.0972], ["O", "4c", 0.1659, 0.2214, 0.0984], ["O", "4c", 0.1662, 0.978, 0.8364], ["O", "4c", 0.1734, 0.2219, 0.5761], ["O", "4c", 0.1736, 0.7238, 0.5767], ["O", "4c", 0.1751, 0.4663, 0.3512]], "relaxed_in": "r²SCAN", "starting_structure": "a calculated one from the Alexandria database"}, "values": {"mean_charges_e": {"La": 2.2, "Nb": 2.91, "O": -1.22}, "charges_of_unlike_sites_e": {"O1": -1.23, "O2": -1.15, "O3": -1.2, "O4": -1.18, "O5": -1.19, "O6": -1.2, "O7": -1.15, "O8": -1.26, "O9": -1.26, "O10": -1.31}, "mean_basin_volumes_Å3": {"La": 17.1, "Nb": 9.1, "O": 14.9}}, "ground_state": {"method": "r²SCAN", "program": "our DFT code", "energy_above_hull_meV_per_atom": 25, "magnetic_order": "none"}, "notes_on_the_results": {"notes": ["The basins leave out 3% of the cell, where the density is under 0.001 electrons per bohr³.", "The remaining notes are on the crystal's structure and ground state.", "The crystal lies 25 meV per atom above another structure of this formula, one from Alexandria in space group P2_1/m."]}, "run_times": {"this_property": ["Our DFT code, r²SCAN single point with Bader charges (26 atoms, 120 k-points): 24 s on 16 vCPUs (AMD EPYC)."]}}